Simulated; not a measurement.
{"formula": "SnN2I2", "space_group": "C2/m", "property": "relaxed structure and formation energy", "method": {"name": "r²SCAN+rVV10", "program": "our DFT code", "known_error": "On layered crystals in our tests, it missed measured formation enthalpies by 0.08 eV per atom and volumes by 1.9% on average. Its competing phases and elements may have used any of our builds. Put on one zero, their energies agreed within 0.13 meV per atom in nine of ten, but about one magnetic run in fifty ended in another state."}, "notes": ["The values with spin–orbit coupling rest on a further run, with no atom moved. All the others leave it out. In our tests on six compounds, our DFT code and VASP differed by 0.01 eV per atom on average in the coupling's effect on the formation energy.", "The hull is built from a list of measured and predicted phases of these elements, in the same method. Most of those were relaxed by a learned potential and then loosely by DFT, which in a few left the potential's cell as it was.", "Our list of phases has no other structure of this formula, so none was compared.", "The gap in r²SCAN+rVV10 is typically 20 to 30% too narrow, by our tests.", "With spin–orbit coupling a gap in r²SCAN+rVV10 is usually too narrow, so it needn't be nearer the real one than the gap without."], "caution": "Some of these results are doubtful; see the notes after them.", "values": {"formation_energy_eV_per_atom": -0.316, "energy_above_hull_meV_per_atom": 16, "cohesive_energy_eV_per_atom": 3.51, "band_gap_eV": 2.34, "gap_is_direct": false, "least_direct_gap_eV": 2.62, "density_g_per_cm3": 3.89, "volume_Å3_per_atom": 34.23, "magnetic_order": "none", "formation_energy_with_spin_orbit_eV_per_atom": -0.304, "band_gap_with_spin_orbit_eV": 2.17, "least_direct_gap_with_spin_orbit_eV": 2.4, "dimensions_of_bonding": 2, "is_polar": false, "nearest_neighbours_Å": {"N–N": 1.09, "Sn–I": 3.18}, "neighbours": {"Sn": "6 I at 3.18 Å [SnI₆ octahedron]", "N": "1 N at 1.09 Å", "I": "3 Sn at 3.18 Å"}, "lowest_mixture_of_other_formulas": [{"formula": "SnI2", "space_group": "P3m1", "share_of_atoms": 0.6, "formation_energy_eV_per_atom": -0.523, "structure_is_by_analogy": true}, {"formula": "N2", "space_group": "P4_2/mnm", "share_of_atoms": 0.4, "formation_energy_eV_per_atom": -0.047, "structure_is_from": "the Materials Project"}], "energy_above_that_mixture_meV_per_atom": 16}, "structure": {"cell": {"a": 7.693, "b": 4.467, "c": 9.96, "beta": 90.77}, "sites": [["Sn", "2a", 0, 0, 0], ["N", "4i", 0.07, 0, 0.5106], ["I", "4i", 0.3373, 0, 0.1881]], "relaxed_in": "r²SCAN+rVV10", "before_relaxation": {"source": "a calculated one from the Alexandria database", "space_group": "C2/m", "cell": {"a": 7.892, "b": 4.554, "c": 11.466, "beta": 93.82}, "sites": [["Sn", "2a", 0, 0, 0], ["N", "4i", 0.0547, 0, 0.4717], ["I", "4i", 0.3488, 0, 0.1623]]}}, "notes_on_the_results": {"notes": ["DFT reaches this structure both by itself and after a learned potential has taken the relaxation's first steps. No distortion of lower symmetry was looked for, except any that an order of spins or orbitals brings, so the crystal may be unstable against one.", "The crystal's relaxation moved far from the starting structure.", "Through its 6 I, Sn shares edges with 6 Sn. That count leaves out N.", "The strongest bonds, judged by their lengths, form layers and separate N₂ groups, and the shortest contact between those is N–N at 3.57 Å. That joins two of one kind of part, and not parts of different kinds.", "The formation energy is relative to grey Sn, N₂ molecules and solid I₂.", "No moments survive from a start with parallel spins.", "The band gap is indirect, from a point near k = (0, 0.2, 0) to the zone-boundary point k = (0, 0, 0.5). The least direct gap lies at the zone-boundary point k = (0, 0, 0.5). Here k is in the reciprocal axes of the conventional cell."]}, "run_times": {"relaxation_and_ground_state": ["The learned potential PET-MAD, first guess at the structure, which DFT may not use (5 atoms): 11 s on 4 vCPUs (AMD EPYC).", "Our DFT code, r²SCAN+rVV10 single point, 3 runs (5 atoms): from 11 s (50 k-points, spin-polarised) to 12 s (42 k-points) on 4 vCPUs (Intel Xeon), summing to 34 s.", "Our DFT code, r²SCAN+rVV10 relaxation, 6 runs (5 atoms): from 6 s (36 k-points, 2 steps) to 41 s (50 k-points, 12 steps) on 4 vCPUs (Intel Xeon), summing to 1.8 min.", "Our DFT code, r²SCAN+rVV10 relaxation (5 atoms, 243 k-points, 5 steps): 19 s on 16 vCPUs (Intel Xeon).", "Our DFT code, r²SCAN+rVV10 single point with band energies, 2 runs (5 atoms, 50 k-points): 11 s (bands at 54 k-points) and 16 s (bands at 104 k-points) on 4 vCPUs (Intel Xeon).", "Our DFT code, r²SCAN+rVV10+SOC single point with band energies, 2 runs (5 atoms, 42 k-points): 6 s (bands at 13 k-points) and 14 s (with a search for the band edges over many further k-points) on 16 vCPUs (Intel Xeon).", "Together these used 22 vCPU-minutes."]}}